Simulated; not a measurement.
{"formula": "Ba2SrThSe7", "space_group": "Imm2", "property": "relaxed structure and formation energy", "method": {"name": "r²SCAN+rVV10", "program": "our DFT code"}, "notes": ["A learned potential took the relaxation's first steps, and DFT finished it. No distortion of lower symmetry was looked for, except any that an order of spins or orbitals brings, so the crystal may be unstable against one.", "The values with spin–orbit coupling rest on a further run, with no atom moved. All the others leave it out. In our tests on ThN and ThTe, the coupling raised the formation energy by 0.01 eV per atom in our DFT code, but by 0.06 and 0.03 in VASP.", "The hull is built from a list of measured and predicted phases of these elements, in the same method. Most of those were relaxed by a learned potential and then loosely by DFT, which in a few left the potential's cell as it was.", "In our tests the cohesive energies of Th to Cm missed by up to 1 eV per atom.", "A label such as Se1 counts that element's sites, in the structure's order.", "The formation energy is relative to bcc Ba, fcc Sr (ferromagnetic in r²SCAN+rVV10, unlike the real metal; the moments lower that metal by about 8 meV per Sr atom), fcc Th and trigonal Se.", "Our list of phases has no other structure of this formula, so none was compared.", "Thorium has no stable isotope, so this crystal is radioactive."], "caution": "Some of these results are doubtful; see the notes after them.", "structure": {"cell": {"a": 5.749, "b": 12.426, "c": 9.411}, "sites": [["Ba", "4d", 0, 0.2605, 0], ["Sr", "2a", 0, 0, 0.2893], ["Th", "2b", 0, 0.5, 0.3833], ["Se", "2a", 0, 0, 0.9492], ["Se", "4c", 0.2921, 0, 0.586], ["Se", "4d", 0, 0.2647, 0.3427], ["Se", "4d", 0, 0.4045, 0.6838]], "relaxed_in": "r²SCAN+rVV10", "before_relaxation": {"source": "a calculated one, made by putting other elements into a structure from the Materials Project or the Crystallography Open Database and relaxing it with the learned potential PET-OMat", "space_group": "Imm2", "cell": {"a": 5.818, "b": 12.516, "c": 9.536}, "sites": [["Ba", "4d", 0, 0.2607, 0], ["Sr", "2a", 0, 0, 0.288], ["Th", "2b", 0, 0.5, 0.3823], ["Se", "2a", 0, 0, 0.9489], ["Se", "4c", 0.2925, 0, 0.5873], ["Se", "4d", 0, 0.2658, 0.3425], ["Se", "4d", 0, 0.4045, 0.681]]}}, "values": {"formation_energy_eV_per_atom": -1.892, "energy_above_hull_meV_per_atom": 21, "cohesive_energy_eV_per_atom": 4.77, "band_gap_eV": 0.96, "gap_is_direct": false, "least_direct_gap_eV": 0.97, "density_g_per_cm3": 5.67, "volume_Å3_per_atom": 30.56, "magnetic_order": "none", "formation_energy_with_spin_orbit_eV_per_atom": -1.891, "band_gap_with_spin_orbit_eV": 0.92, "least_direct_gap_with_spin_orbit_eV": 0.93, "dimensions_of_bonding": 3, "is_polar": true, "nearest_neighbours_Å": {"Se–Se": 2.37, "Th–Se": 2.94, "Sr–Se": 3.2, "Ba–Se": 3.23}, "neighbours": {"Ba": "9 Se (7 at 3.23 to 3.47 and 2 at 3.93 Å)", "Sr": "9 Se (1 at 3.20, 6 at 3.26 and 2 at 3.33 Å)", "Th": "8 Se at 2.94 to 3.07 Å", "Se1": "2 Th at 2.94 Å, 1 Sr at 3.20 Å and 2 Ba at 3.27 Å", "Se2": "1 Se at 2.39 Å, 1 Th at 3.04 Å, 1 Sr at 3.26 Å and 2 Ba at 3.31 Å", "Se3": "1 Th at 2.95 Å, 3 Ba (1 at 3.23 and 2 at 3.25 Å) and 1 Sr at 3.33 Å", "Se4": "1 Se at 2.37 Å, 1 Th at 3.07 Å, 2 Sr at 3.26 Å and 3 Ba (1 at 3.47 and 2 at 3.93 Å)"}, "lowest_mixture_of_other_formulas": [{"formula": "Ba3ThSe7", "space_group": "Imm2", "share_of_atoms": 0.333, "formation_energy_eV_per_atom": -1.92, "structure_is_from": "the Materials Project"}, {"formula": "BaSe3", "space_group": "P-42_1m", "share_of_atoms": 0.242, "formation_energy_eV_per_atom": -1.266, "structure_is_from": "the Materials Project"}, {"formula": "BaTh2Se5", "space_group": "P2_1/c", "share_of_atoms": 0.242, "formation_energy_eV_per_atom": -2.195, "structure_is_by_analogy": true}, {"formula": "SrSe", "space_group": "Fm-3m", "share_of_atoms": 0.182, "formation_energy_eV_per_atom": -2.388, "structure_is_from": "the Materials Project"}], "energy_above_that_mixture_meV_per_atom": 21}, "notes_on_the_results": {"notes": ["Through its 9 Se, Ba shares faces with 3 Sr and 3 Th, edges with 7 Ba, and corners with 1 Ba, 2 Sr and 1 Th. Through its 9 Se, Sr shares faces with 6 Ba and 2 Th, edges with 2 Sr, and corners with 4 Ba and 4 Th. Through its 8 Se, Th shares faces with 6 Ba and 2 Sr, and corners with 2 Ba, 4 Sr and 2 Th.", "No moments survive from a start with parallel spins.", "The band gap is indirect, from a point near k = (0.51, 0, 0) to the zone-boundary point k = (0.5, 0.5, 0). At their nearest, the two edges' k-points lie 0.25 Å⁻¹ apart. The least direct gap lies at a point near k = (0.5, 0, 0). Here k is in the reciprocal axes of the conventional cell.", "At its size, the gap in r²SCAN+rVV10 is typically 20 to 40% too narrow, by our tests, and can be under half the real one."], "on_the_method": {"known_error": "On compounds with a large volume per atom in our tests, it missed measured formation enthalpies by 0.06 eV per atom and volumes by 1.7% on average. Its competing phases and elements may have used any of our builds. Put on one zero, their energies agreed within 0.13 meV per atom in nine of ten, but about one magnetic run in fifty ended in another state."}}, "run_times": {"relaxation_and_ground_state": ["The learned potential PET-MAD, first guess at the structure, which DFT may not use (11 atoms): 12 s on 4 vCPUs (Intel Xeon).", "Our DFT code, r²SCAN+rVV10 single point, 3 runs (11 atoms): from 14 s (24 k-points) to 43 s (135 k-points) on 4 vCPUs (Intel Xeon), summing to 91 s.", "Our DFT code, r²SCAN+rVV10 relaxation (11 atoms, 32 k-points, 7 steps): 41 s on 4 vCPUs (Intel Xeon).", "Our DFT code, r²SCAN+rVV10 relaxation (11 atoms, 72 k-points, 4 steps): 12 s on 16 vCPUs (Intel Xeon).", "Our DFT code, r²SCAN+rVV10 single point with band energies (11 atoms, 32 k-points, bands at 57 k-points): 18 s on 16 vCPUs (Intel Xeon).", "Our DFT code, r²SCAN+rVV10 single point with band energies (11 atoms, 32 k-points, bands at 22 k-points): 33 s on 4 vCPUs (Intel Xeon).", "Our DFT code, r²SCAN+rVV10+SOC single point with band energies (11 atoms, 24 k-points, bands at 10 k-points): 29 s on 16 vCPUs (Intel Xeon).", "Together these used 28 vCPU-minutes."]}}